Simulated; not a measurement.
{"property": "hyperfine couplings of a paramagnetic defect, as ESR and ENDOR would see them", "host": "β-Si₃N₄", "formula": "Si3N4", "defect": "Hf on a site of Si next to a vacancy of N", "symbol": "Hf_Si–v_N", "charge": 0, "spin_S": "1/2", "lies_on": "site 1 of N's 2 kinds (3 Si at a mean 1.73 Å in the crystal)", "method": "Every coupling is calculated by DFT, and not measured, in the plane-wave PAW program VASP 6.6.1 (a patched build), with the tensors as in Szász, Hornos, Marsman and Gali (Phys. Rev. B 88, 075202). Each is under its method's name: the screened hybrid HSE06; DD-PBE0, an unscreened hybrid with a share of 1/ε∞ = 0.248 of exact exchange (with ε∞ from r²SCAN in our DFT code); the meta-GGA r²SCAN; or the GGA PBEsol. With less exact exchange a trapped carrier tends to spread further. The cell has 168 sites, on r²SCAN's lattice from our DFT code, with the Γ point alone, a cutoff of 400 eV and the PAW files Hf_sv, N and Si_GW. The starting structure and the spin came from an earlier search over sites, shapes and spins, in r²SCAN and HSE06 in our DFT code. HSE06 relaxed it at that spin, aiming at forces under 0.05 eV/Å. Each method was then made self-consistent at that one structure and spin, from HSE06's orbitals. The contact term includes VASP's perturbative term for the core's polarisation at N, which VASP finds with a GGA's potential in every method. It leaves out the frozen core's polarisation at Hf and Si. No quadrupole coupling is given for Hf, as the field gradient there depends too much on the PAW file or on spin–orbit coupling. The calculation is scalar-relativistic, with no spin–orbit coupling, and so has no g shift and no orbital term. It has no vibrations either. Nuclear spins, moments and abundances are from EasySpin's table, after Stone (IAEA INDC(NDS)-0658 and 0650).", "lab_check": "Couplings of a host's own d metal, or of a guest like it, with spin in its d shell are hardly checked, and may be as poor as those of other transition metals. For transition-metal guests' own nuclei, the method missed its check against 28 measured couplings: HSE06's median error in a coupling's size was 39%, with 8 within 30%. DD-PBE0's was 39%, r²SCAN's 51% and PBEsol's 48%. Even the 16 d³ and d⁵ ions of V to Fe, which have little orbital moment, were all too small in size in HSE06, by 30 to 57%. The 5 d⁷ and d⁸ ions of Co, Ni and Cu, whose orbital term is left out, were all too large, by 15 to 216%. For nuclei other than transition-metal guests' own, the method passed its check against 73 measured couplings of 45 centres: HSE06's median error in a coupling's size was 7%, with 65 within 30%. DD-PBE0's was 7%, r²SCAN's 10% and PBEsol's 19%. HSE06's median error in 16 measured quadrupole couplings' sizes was 8%, and 58 of 71 centres had the point group of their source's model. Signs weren't checked, and many of the measured values were read from abstracts or from others' tables. Another 8 measured centres have no finished calculation.", "known_error": "In tests in HSE06 on a few centres, the largest coupling of the atom with the most spin changed by up to 7% in a cell twice as large (5 centres, in SiC, AlN, Si₃N₄ and HfO₂), by up to 3% with a higher cutoff and finer grids (9 centres), and by under 1% when relaxed further (10). In the first two of those tests, weaker couplings changed by up to 11% and 6%. All of those were at the Γ point. For five more centres in smaller cells of InGaZnO₄, In₂O₃ and ZnO, three of them at a mean-value point, the higher cutoff and finer grids changed none by over 4%. In narrower gaps the spin reaches further, and the errors are larger: for Se⁺ in Si, in PBEsol, 512 sites on a mesh changed the nearest Si's coupling by about 20%, and a weaker one by over a factor of two. Each PAW file was tested on a few small radicals or free ions, against all-electron X2C in PySCF in the same functional, with the coupling's operator by our own code. Each isotope below has VASP's error in a for the worst test with s-like spin, and for the worst with pure p or d spin, whose a comes from polarisation alone, where there was such a test. Those errors are percentages of the all-electron HSE06 value, and a positive one lies on the side away from zero. With p or d spin, much of r²SCAN's and PBEsol's difference from HSE06 in a is this error in the core's treatment, so b and the atoms' spins compare the functionals more fairly. The field gradients weren't tested in that way. Quadrupole couplings of B, Zn, Ga, Ge and In may be somewhat off. Searching 61 defects again, with three times the random moves, found a lower state at 7 of their 183 stable charges (4%).", "definitions": "Couplings are for H = S·A·I, with the state's whole spin S, and include the sign of the isotope's magnetic moment. The isotropic part a is the contact term. The axial part b is half of the dipolar principal value of largest size, so an axial tensor has a + 2b along its axis and a − b across it. At g = 2, 28.0 MHz splits a line by 1 mT. Vzz is the electric field gradient's principal value of largest size, and η is |Vxx − Vyy|/|Vzz|. In the methods other than HSE06, b and Vzz are from the principal values whose axes lie nearest to HSE06's. An atom's spin is the net spin, in electrons, of all the space that is nearer to it than to any other atom, so a vacancy's is shared among its neighbours. The parts by angular momentum are those within its PAW sphere, which misses much of a diffuse orbital and can take in some of a neighbour's. Places are in Å from the defect's middle. They and the axes are in the Cartesian frame of the primitive cell below. A small v is a vacancy.", "notes": ["Spin lies in the d shell of Hf. Except in high-spin d⁵ and octahedral d³, the missing orbital term can change its couplings by up to a factor of three, or even their sign."], "structure_in_HSE06": {"in_words": "One Hf lies 0.42 Å from a 4-fold site of Si, with 4 N at 2.01 to 2.74 Å. A 3-fold site of N is empty, 1.34 Å from the Hf.", "atoms_as_element_x_y_z_spin": ["Hf -0.16 -0.65 0.00 0.27", "Si 1.75 1.34 0.00 0.21", "Si -1.22 1.78 0.00 0.20", "N -0.96 -1.56 1.61 0.01", "N -0.96 -1.56 -1.61 0.01", "N 1.60 -1.75 0.00 0.05"]}, "spin_on_all_atoms_by_element": {"HSE06": {"Hf": 0.27, "N": 0.28, "Si": 0.45}, "DD-PBE0": {"Hf": 0.27, "N": 0.28, "Si": 0.45}, "r²SCAN": {"Hf": 0.27, "N": 0.29, "Si": 0.45}, "PBEsol": {"Hf": 0.26, "N": 0.3, "Si": 0.44}}, "isotopes": {"¹⁷⁷Hf": {"I": "7/2", "γ/2π_MHz/T": 1.728, "Q_barn": 3.37, "natural_abundance_percent": 18.6, "tests_on_radicals": {"with pure d spin": "none", "with s-like spin": {"all_electron_a_in_HSE06_MHz": 511, "VASP's_error_percent": {"HSE06": 10, "r²SCAN": 10, "PBEsol": 12}}, "VASP's_error_in_b_in_HSE06_percent": -7}}, "²⁹Si": {"I": "1/2", "γ/2π_MHz/T": -8.465, "natural_abundance_percent": 4.6832, "tests_on_radicals": {"with s-like spin": {"all_electron_a_in_HSE06_MHz": -416, "VASP's_error_percent": {"HSE06": 1, "r²SCAN": -5, "PBEsol": 2}}, "with pure p spin": {"all_electron_a_in_HSE06_MHz": -145, "VASP's_error_percent": {"HSE06": 3, "r²SCAN": -15, "PBEsol": 8}}, "VASP's_error_in_b_in_HSE06_percent": -1}}, "¹⁴N": {"I": "1", "γ/2π_MHz/T": 3.078, "Q_barn": 0.02044, "natural_abundance_percent": 99.632, "tests_on_radicals": {"with s-like spin": {"all_electron_a_in_HSE06_MHz": 127, "VASP's_error_percent": {"HSE06": 2, "r²SCAN": 13, "PBEsol": 5}}, "with pure p spin": {"all_electron_a_in_HSE06_MHz": 26.2, "VASP's_error_percent": {"HSE06": 6, "r²SCAN": 67, "PBEsol": 22}}, "VASP's_error_in_b_in_HSE06_percent": 3}}}, "about_the_shells": "No symmetry was imposed on the runs. The approximate point group has those of the crystal's operations that keep the nearby atoms within 0.07 Å (0.2 Å in a flexible network, if its bonds match), and the main spins and their couplings within 15%, in HSE06 or on a mesh if one was run. Spins and tensors are averaged over it, since the supercell and its k-point often have less symmetry than the defect. Where they split like nuclei by more than that, the group found is too low. A shell is the nuclei of one element that lie about as far from the defect's middle and whose principal values match within about 5% of the largest, by symmetry or by chance. Its values are their mean, and its place, neighbours and axis are those of one of them. Only the defect's own atoms, those with the most spin and the most strongly coupled are given, and none that lies nearly as close to the defect's image in the next cell. The values are for one frozen structure, whose spin can be gathered on fewer atoms than ESR finds. A real centre that hops or tunnels between like distortions shows their average, and one on another of the host's sites may differ.", "approximate_point_group": "Cs", "shells": [{"nucleus": "¹⁷⁷Hf", "count": 1, "role": "the defect's own and the one with the most spin in HSE06", "place_Å": "-0.16 -0.65 0.00", "neighbours": "4 N at 2.01 to 2.74 Å", "spin_on_each_atom": {"HSE06": 0.269, "DD-PBE0": 0.268, "r²SCAN": 0.266, "PBEsol": 0.26}, "spin_in_its_sphere_in_HSE06": {"s": 0.001, "p": 0.008, "d": 0.195}, "isotropic_a_MHz": {"HSE06": -5.11, "DD-PBE0": -4.99, "r²SCAN": 5.7}, "axial_b_MHz": {"HSE06": 12.7, "DD-PBE0": 12.8, "r²SCAN": 11.7, "PBEsol": 12.1}, "principal_values_in_HSE06_MHz": [-26.4, 20.3, -9.22], "axis_of_b_in_HSE06": "0.99 -0.14 0.00"}, {"nucleus": "²⁹Si", "count": 1, "place_Å": "1.75 1.34 0.00", "from_the_nearest_atom_with_the_most_spin_Å": 2.76, "neighbours": "3 N at 1.75 Å", "spin_on_each_atom": {"HSE06": 0.207, "DD-PBE0": 0.207, "r²SCAN": 0.203, "PBEsol": 0.191}, "spin_in_its_sphere_in_HSE06": {"s": 0.038, "p": 0.062, "d": 0.009}, "isotropic_a_MHz": {"HSE06": -351, "DD-PBE0": -352, "r²SCAN": -351, "PBEsol": -328}, "axial_b_MHz": {"HSE06": -23.4, "DD-PBE0": -23.5, "r²SCAN": -23.0, "PBEsol": -20.2}, "principal_values_in_HSE06_MHz": [-397, -328, -327], "axis_of_b_in_HSE06": "0.76 0.65 0.00"}, {"nucleus": "²⁹Si", "count": 1, "place_Å": "-1.22 1.78 0.00", "from_the_nearest_atom_with_the_most_spin_Å": 2.66, "neighbours": "3 N at 1.72 to 1.79 Å", "spin_on_each_atom": {"HSE06": 0.199, "DD-PBE0": 0.199, "r²SCAN": 0.199, "PBEsol": 0.187}, "spin_in_its_sphere_in_HSE06": {"s": 0.035, "p": 0.068, "d": 0.008}, "isotropic_a_MHz": {"HSE06": -316, "DD-PBE0": -317, "r²SCAN": -325, "PBEsol": -291}, "axial_b_MHz": {"HSE06": -25.1, "DD-PBE0": -25.1, "r²SCAN": -24.9, "PBEsol": -22.4}, "principal_values_in_HSE06_MHz": [-366, -292, -289], "axis_of_b_in_HSE06": "-0.65 0.76 0.00"}, {"nucleus": "¹⁴N", "count": 1, "place_Å": "-2.59 0.63 0.00", "from_the_nearest_atom_with_the_most_spin_Å": 2.74, "neighbours": "3 Si at 1.75 to 1.79 Å and 1 Hf at 2.74 Å", "spin_on_each_atom": {"HSE06": 0.072, "DD-PBE0": 0.072, "r²SCAN": 0.072, "PBEsol": 0.067}, "spin_in_its_sphere_in_HSE06": {"s": 0.011, "p": 0.038}, "isotropic_a_MHz": {"HSE06": 33.6, "DD-PBE0": 33.7, "r²SCAN": 36.1, "PBEsol": 30.3}, "core's_part_of_a_in_HSE06_MHz": -2.35, "axial_b_MHz": {"HSE06": 3.05, "DD-PBE0": 3.06, "r²SCAN": 3.14, "PBEsol": 2.7}, "principal_values_in_HSE06_MHz": [39.7, 30.7, 30.4], "axis_of_b_in_HSE06": "1.00 -0.03 0.00", "quadrupole_coupling_eQVzz/h_MHz": {"HSE06": -1.88, "DD-PBE0": -1.89, "r²SCAN": -1.84, "PBEsol": -1.75}, "η_in_HSE06": 0.11}, {"nucleus": "¹⁴N", "count": 2, "place_Å": "2.63 0.93 1.46", "from_the_nearest_atom_with_the_most_spin_Å": 3.52, "neighbours": "3 Si at 1.72 to 1.75 Å", "spin_on_each_atom": {"HSE06": 0.042, "DD-PBE0": 0.042, "r²SCAN": 0.043, "PBEsol": 0.041}, "spin_in_its_sphere_in_HSE06": {"s": 0.004, "p": 0.026}, "isotropic_a_MHz": {"HSE06": 11.9, "DD-PBE0": 11.9, "r²SCAN": 13.1, "PBEsol": 10.5}, "core's_part_of_a_in_HSE06_MHz": -1.85, "axial_b_MHz": {"HSE06": 2.17, "DD-PBE0": 2.18, "r²SCAN": 2.26, "PBEsol": 2.02}, "principal_values_in_HSE06_MHz": [16.2, 9.77, 9.63], "axis_of_b_in_HSE06": "0.78 0.36 0.51", "quadrupole_coupling_eQVzz/h_MHz": {"HSE06": -2.24, "DD-PBE0": -2.25, "r²SCAN": -2.16, "PBEsol": -2.07}, "η_in_HSE06": 0.11}, {"nucleus": "¹⁴N", "count": 2, "place_Å": "-1.29 2.69 1.46", "from_the_nearest_atom_with_the_most_spin_Å": 3.82, "neighbours": "3 Si at 1.72 to 1.73 Å", "spin_on_each_atom": {"HSE06": 0.014, "DD-PBE0": 0.014, "r²SCAN": 0.014, "PBEsol": 0.015}, "spin_in_its_sphere_in_HSE06": {"s": 0.002, "p": 0.009}, "isotropic_a_MHz": {"HSE06": 4.45, "DD-PBE0": 4.46, "r²SCAN": 4.86, "PBEsol": 4.25}, "core's_part_of_a_in_HSE06_MHz": -0.61, "axial_b_MHz": {"HSE06": 0.86, "DD-PBE0": 0.86, "r²SCAN": 0.86, "PBEsol": 0.86}, "principal_values_in_HSE06_MHz": [6.16, 3.64, 3.55], "axis_of_b_in_HSE06": "-0.55 0.69 0.47", "quadrupole_coupling_eQVzz/h_MHz": {"HSE06": -2.26, "DD-PBE0": -2.27, "r²SCAN": -2.19, "PBEsol": -2.1}, "η_in_HSE06": 0.14}, {"nucleus": "¹⁴N", "count": 1, "place_Å": "1.60 -1.75 0.00", "from_the_nearest_atom_with_the_most_spin_Å": 2.07, "neighbours": "2 Si at 1.71 Å and 1 Hf at 2.07 Å", "spin_on_each_atom": {"HSE06": 0.052, "DD-PBE0": 0.052, "r²SCAN": 0.054, "PBEsol": 0.057}, "spin_in_its_sphere_in_HSE06": {"s": 0.001, "p": 0.027}, "isotropic_a_MHz": {"HSE06": 0.89, "DD-PBE0": 0.88, "r²SCAN": 3.23, "PBEsol": 0.14}, "core's_part_of_a_in_HSE06_MHz": -2.21, "axial_b_MHz": {"HSE06": 2.42, "DD-PBE0": 2.42, "r²SCAN": 2.46, "PBEsol": 2.52}, "principal_values_in_HSE06_MHz": [5.72, -1.63, -1.44], "axis_of_b_in_HSE06": "0.62 0.78 0.00", "quadrupole_coupling_eQVzz/h_MHz": {"HSE06": -1.57, "DD-PBE0": -1.57, "r²SCAN": -1.49, "PBEsol": -1.4}, "η_in_HSE06": 0.96}, {"nucleus": "¹⁴N", "count": 2, "place_Å": "-5.01 0.88 1.45", "from_the_nearest_atom_with_the_most_spin_Å": 5.29, "neighbours": "3 Si at 1.73 to 1.74 Å", "spin_on_each_atom": {"HSE06": 0.003, "DD-PBE0": 0.003, "r²SCAN": 0.003, "PBEsol": 0.003}, "spin_in_its_sphere_in_HSE06": {"s": 0.001, "p": 0.001}, "isotropic_a_MHz": {"HSE06": 1.58, "DD-PBE0": 1.57, "r²SCAN": 1.82, "PBEsol": 1.73}, "core's_part_of_a_in_HSE06_MHz": -0.08, "axial_b_MHz": {"HSE06": 0.17, "DD-PBE0": 0.17, "r²SCAN": 0.18, "PBEsol": 0.17}, "principal_values_in_HSE06_MHz": [1.91, 1.43, 1.4], "axis_of_b_in_HSE06": "0.89 -0.14 -0.44", "quadrupole_coupling_eQVzz/h_MHz": {"HSE06": -2.37, "DD-PBE0": -2.38, "r²SCAN": -2.3, "PBEsol": -2.21}, "η_in_HSE06": 0.07}], "agreement_between_methods": {"about": "Each is against HSE06. The overlap is 1 − Σ|s − s′|/Σ(|s| + |s′|) over all atoms, and is 1 where their spins are the same. The counts and the mean are over the shells above that have a principal value of 5 MHz or more in HSE06, and the mean is of the changes' sizes, in the principal value whose axis lies nearest to that of HSE06's largest. DD-PBE0 has nearly HSE06's share of exact exchange in this host, so their agreement is little test.", "DD-PBE0": {"overlap_of_the_atoms'_spins": 1.0, "shells_with_the_same_sign_of_a": "7 of 7", "same_strongest_shell": true, "mean_change_in_the_largest_principal_value_percent": 0}, "r²SCAN": {"overlap_of_the_atoms'_spins": 0.99, "shells_with_the_same_sign_of_a": "6 of 7", "same_strongest_shell": true, "mean_change_in_the_largest_principal_value_percent": 17}, "PBEsol": {"overlap_of_the_atoms'_spins": 0.96, "shells_with_the_same_sign_of_a": "7 of 7", "same_strongest_shell": true, "mean_change_in_the_largest_principal_value_percent": 8}}, "host_crystal": {"space_group": "P6_3/m", "primitive_cell_Å": ["0.0000 0.0000 -2.9061", "3.8027 -6.5865 0.0000", "-7.6055 0.0000 0.0000"], "supercell_matrix": [[0, 2, 1], [0, 1, -1], [-4, -1, 0]], "nearest_image_Å": 13.2}, "run_times": ["a rough start in PBEsol or PBEsol+U, an HSE06 relaxation, and the couplings in HSE06 and then in the three other methods, in VASP (167 atoms): 5,017 s on 16 vCPUs (AMD EPYC)."]}